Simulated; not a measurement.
{"formula": "Cr4GeAsN2", "space_group": "P-6m2", "property": "electric field gradients and quadrupole couplings", "method": {"name": "r²SCAN", "program": "dft", "known_error": "In our tests on 74 crystals, none a known magnet or with a U, 83 quadrupole couplings lay typically 10% from the measured ones, but small ones can be far off, and in four salts with nearly degenerate d orbitals Fe's Mössbauer splittings were mostly 1.6 to 3 times too large."}, "notes": ["The gradients are for atoms at rest. Vzz is the tensor's principal value of largest size. A coupling is the size of eQVzz/h, for the isotope's tabulated quadrupole moment Q (Stone, IAEA, INDC(NDS)-0833, 2021). A site's number counts its element's sites in the structure's order.", "The gradients are those of the magnetic state, whose order, uneven filling of the orbitals or slight distortion can give a site a gradient or an asymmetry that the structure's symmetry forbids. Where it makes a site's atoms differ, the largest is given. An NQR line leaves out the hyperfine field of that order, which would split it.", "The remaining notes are on the crystal's structure and ground state.", "r²SCAN can give a metal moments that are too large, or that the real one lacks, and can choose the wrong order."], "caution": "Some of these results are doubtful; see the notes after them.", "structure": {"cell": {"a": 3.078, "c": 11.645}, "sites": [["Cr", "2g", 0, 0, 0.3477], ["Cr", "2h", "1/3", "2/3", 0.1715], ["Ge", "1a", 0, 0, 0], ["As", "1d", "1/3", "2/3", 0.5], ["N", "2i", "2/3", "1/3", 0.2512]], "relaxed_in": "r²SCAN", "starting_structure": "a calculated one from the Open Quantum Materials Database"}, "values": {"sites": {"Cr1": {"Vzz_1e21_V_per_m2": 0.58, "asymmetry": 0.0, "isotope": "53Cr", "quadrupole_coupling_size_MHz": 2.11, "highest_NQR_line_MHz": 1.06}, "Cr2": {"Vzz_1e21_V_per_m2": -1.17, "asymmetry": 0.0, "isotope": "53Cr", "quadrupole_coupling_size_MHz": 4.23, "highest_NQR_line_MHz": 2.11}, "Ge": {"Vzz_1e21_V_per_m2": -16.7, "asymmetry": 0.0, "isotope": "73Ge", "quadrupole_coupling_size_MHz": 79.0, "highest_NQR_line_MHz": 13.2}, "As": {"Vzz_1e21_V_per_m2": -7.51, "asymmetry": 0.0, "Vzz_axis": "along c", "isotope": "75As", "quadrupole_coupling_size_MHz": 56.5, "highest_NQR_line_MHz": 28.2}, "N": {"Vzz_1e21_V_per_m2": -0.17, "asymmetry": 0.0, "isotope": "14N", "quadrupole_coupling_size_MHz": 0.083, "highest_NQR_line_MHz": 0.062}}}, "ground_state": {"method": "r²SCAN", "program": "dft", "energy_above_hull_meV_per_atom": 140, "magnetic_order": "antiferromagnetic"}, "notes_on_the_results": {"notes": ["By Löwdin's projections, As's p orbital along the axis of Vzz holds 1.36 electrons, and the two across it 1.21 each on average. These counts move charge from anions to cations, so they compare only between sites with like neighbours, and to about 0.03 electron. In our tests an imbalance of under 0.2 electron followed the gradient poorly.", "At Cr1, Cr2, Ge and N, a coarser mesh of k-points may change the gradient by up to a quarter, or by 0.04 × 10²¹ V/m² where it is small."]}, "run_times": {"this_property": ["r²SCAN single point with electric field gradients, 2 runs (16 atoms, spin-polarised): 21 s (1,323 k-points) and 31 s (768 k-points) on 16 vCPUs.", "r²SCAN single point (16 atoms, 768 k-points, spin-polarised): 18 s on 16 vCPUs (AMD EPYC).", "Together these used 19 vCPU-minutes."]}}